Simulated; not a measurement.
{"formula": "CsNiNp2S4", "space_group": "Cmcm", "property": "band gap", "method": {"name": "HSE06, without phonons or spin–orbit coupling", "program": "The DFT code, with its own PAW data", "known_error": "We have no test on such magnets, and in our tests on four magnetic dioxides of actinides HSE06 missed the measured gap by 0.3 eV on average."}, "notes": ["HSE06 can open a false gap in a magnetic chalcogenide, pnictide or intermetallic compound of V, Cr, Fe, Co or Ni that is really a metal, or make a real gap far too wide: in one of our tests three times the measured one.", "HSE06 with spin–orbit coupling isn't set up here for magnets.", "Spin–orbit coupling, which is left out, splits a partly filled f shell, and may change this gap markedly.", "The remaining notes are on the crystal's structure and ground state.", "A partly filled 5f shell has several states in r²SCAN, and a calculation can end in one that is up to 0.1 eV per atom above the lowest, with another gap and another ranking of the magnetic orders. In our tests, r²SCAN's volumes for metals with moments on uranium, plutonium or americium ran from 6% too small to 15% too large.", "The ground state's moments on neptunium are the spins alone, without the orbital moments that spin–orbit coupling brings. The real moments on neptunium, and their order, may be quite different, and in many such metals they vanish.", "DFT can miss strong correlation in the 5f bands of neptunium, so the real states at the Fermi level may be quite different.", "Without a U, r²SCAN can turn an insulating sulfide or selenide with moments into a metal, as r²SCAN did GaV₄S₈ in our tests, though most such metals had no gap in HSE06 either.", "r²SCAN can give a metal moments that are too large, or that the real one lacks, and can choose the wrong order."], "structure": {"cell": {"a": 4.047, "b": 14.279, "c": 13.799}, "sites": [["Cs", "4c", 0, 0.0993, 0.25], ["Ni", "4c", 0, 0.8309, 0.25], ["Np", "8f", 0, 0.3646, 0.0582], ["S", "4a", 0, 0, 0], ["S", "4c", 0, 0.4063, 0.25], ["S", "8f", 0, 0.2569, 0.6111]], "relaxed_in": "r²SCAN", "starting_structure": "a calculated one from the Alexandria database"}, "values": {"band_gap_eV": 0.63, "gap_type": null, "least_direct_gap_eV": null, "band_gap_with_spin_orbit_eV": null}, "ground_state": {"method": "r²SCAN", "program": "dft", "energy_above_hull_meV_per_atom": 18, "band_gap_eV": 0.0, "band_gap_with_spin_orbit_eV": 0.0, "magnetic_order": "ferrimagnetic"}, "notes_on_the_results": {"notes": ["By itself the majority spin has a gap of 0.63 eV, and the minority spin one of 2.17.", "The band edges were sought over the whole zone, but the least direct gap wasn't.", "HSE06's state is the lowest that the DFT code found in a search among other orbitals, spin states and valences, in the ground state's cell and magnetic order.", "It lies 5.9 meV per atom below the state that HSE06 reaches without a search, which has no gap.", "Its electrons have less symmetry than the structure, which wasn't relaxed in that state.", "A distortion would probably widen the gap.", "The search can miss a lower state, and doesn't try orders of the charges or orbitals that need a larger cell.", "The gap is from a k-mesh of 40 points, and changes by under 1% on one of 156.", "The structure was relaxed as a metal's, since r²SCAN leaves it no gap."]}, "run_times": {"this_property": ["HSE06 single point (16 atoms, 40 k-points, spin-polarised): 5.6 min on 16 vCPUs (Intel Xeon).", "HSE06 search for a lower state of the electrons (16 atoms, 40 k-points, spin-polarised): 44 min on 16 vCPUs (Intel Xeon).", "HSE06 single point with a search for the band edges (16 atoms, 40 k-points, spin-polarised): 3.0 min on 16 vCPUs (Intel Xeon).", "HSE06 single point with a search for the band edges, on a denser k-mesh (16 atoms, 156 k-points, spin-polarised): 9.9 min on 16 vCPUs (Intel Xeon).", "Together these used 17 vCPU-hours."]}}